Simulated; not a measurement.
{"formula": "Cs3FeS3", "space_group": "Cmce", "property": "magnetic ordering temperature, exchange couplings and magnons", "method": {"name": "r²SCAN linear response, with a classical Monte Carlo", "program": "The DFT code and UppASD 6.0.2", "known_error": "On insulators it came within a fifth of the measured ordering temperature for 10 of 16 in our first test, but within a quarter for only 3 of 11 in a second, where it gave 0.5 to 5 times the measured one."}, "notes": ["The spins are turned slightly, with all the electrons free to relax, and the energy is mapped on E = −Σ J e·e over pairs of unit vectors, so a positive J favours parallel spins.", "The response is on a k-mesh of 18 points, with 572 empty bands and a smearing of 0.05 eV.", "The Curie–Weiss temperature is much rougher than an ordering temperature, and can have the wrong sign where couplings compete.", "A coupling's neighbours are the number of such pairs that an atom of its first site has, on average.", "With the same couplings, quantum spins S would have mean-field and Curie–Weiss temperatures (S + 1)/S times as large as these classical ones.", "For Cr, Mn, Fe and Ni, r²SCAN's couplings are about 1.1 to 1.7 times too strong (judging by Alaei et al., arXiv:2504.15764). Classical spins order too low, which partly hides that in the temperature.", "An element's sites are numbered as they come in the structure.", "The remaining notes are on the crystal's structure and ground state.", "Without a U, the gap in r²SCAN+rVV10 of a compound with moments on an open d shell can be several times too narrow.", "r²SCAN+rVV10 can choose the wrong magnetic order, or give one to a crystal that really has none."], "values": {"neel_temperature_K": null, "mean_field_temperature_K": null, "curie_weiss_temperature_K": -627, "model_keeps_the_order": true, "magnon_bandwidth_meV": null, "mean_spins_with_what_they_induce_μB": {"Fe": 4.71}, "chief_couplings": [{"pair": "Fe–Fe", "distance_Å": 2.93, "neighbours": 1, "spins": "opposed", "J_meV": -157.3}, {"pair": "Fe–Fe", "distance_Å": 7.23, "neighbours": 2, "spins": "parallel", "J_meV": -0.6}, {"pair": "Fe–Fe", "distance_Å": 7.6, "neighbours": 4, "spins": "opposed", "J_meV": -0.49}, {"pair": "Fe–Fe", "distance_Å": 7.6, "neighbours": 2, "spins": "parallel", "J_meV": 0.18}]}, "structure": {"cell": {"a": 19.239, "b": 7.23, "c": 13.375}, "sites": [["Cs", "8f", 0, 0.1191, 0.1907], ["Cs", "16g", 0.1775, 0.1429, 0.8756], ["Fe", "8d", 0.4239, 0, 0], ["S", "8f", 0, 0.2177, 0.4422], ["S", "16g", 0.1422, 0.1249, 0.6216]], "relaxed_in": "r²SCAN+rVV10", "starting_structure": "a calculated one from the Materials Project"}, "ground_state": {"method": "r²SCAN+rVV10", "program": "dft", "energy_above_hull_meV_per_atom": 0, "magnetic_order": "antiferromagnetic"}, "notes_on_the_results": {"notes": ["In this calculation it is an insulator. The moment on S2 (0.15 μB) counts as induced, and not as a spin.", "All of one atom's couplings add up to: Fe +159 meV. In such a sum each counts as positive where it favours this order. The model fades them out between 7 and 14 Å, and each sum is of the faded ones, though the chief couplings are given whole. In the model, parallel spins lie 161 meV per spin above this order, with the structure held.", "In the model this order is stable against every small turn, so no spiral, canting or other order lies lower.", "In a classical Monte Carlo (UppASD) it is disordered even at a twenty-fifth of the 615 K of mean field, so no ordering temperature or magnons are given. Its couplings of over a twentieth of the strongest join the spins only into small groups."]}, "run_times": {"this_property": ["r²SCAN single point (56 atoms, 8 k-points, spin-polarised, light settings): 25 s on 16 vCPUs (AMD EPYC).", "r²SCAN single point with exchange couplings (56 atoms, 18 k-points, spin-polarised): 15 min on 32 vCPUs (AMD EPYC).", "UppASD, classical Heisenberg Monte Carlo temperature scan with the model's ground state and spin waves (8 spins and 212 couplings per cell, supercells of some thousands of spins): 5 s on 16 vCPUs (Intel Xeon).", "Together these used 8.2 vCPU-hours."]}}